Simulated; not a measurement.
{"film": "amorphous In–Ga oxide (In:Ga = 1:5)", "defect": "an added O₂ molecule", "series": "O₂ molecules in amorphous In–Ga oxide (In:Ga = 1:5), from site to site", "method": "Plane-wave PAW DFT in our DFT code, at the one k-point (¼, ¼, ¼) and at the film's own fixed lattice. r²SCAN found the structures, with the middle of a smooth cutoff at 330 eV in the searches and then at 540 eV. HSE06, DD-PBE0 and HISS are single points at those structures, at 510 eV. DD-PBE0 has 1/ε∞ = 0.298 of exact exchange, by the film's calculated ε∞, and HISS is a double range-separated hybrid. An even number of electrons was relaxed without spin, and then tested for a lower magnetic state in r²SCAN, but not in the hybrids. \"HSE06, relaxed\" is no single point, but has each structure converged again in HSE06. At each charge DFT relaxed starting structures about the site. Where a first round of those gave a form of the wanted sort, with an even number of electrons, a learned potential proposed more. The lowest form of that sort was taken, which needn't be the lowest in the cell. Where hops were searched, it then settled, step by step, into any lower minimum that it reaches with its charge kept, either over less than 0.2 eV or, if that minimum is no hop away, by a way no higher than its lowest hop. The film wasn't annealed about it. The two added O stay bonded: as a molecule at 0, a superoxide at −1 and a peroxide at −2. Unlike other even forms, the molecule was relaxed with spin, as a triplet, and has to keep at least 1.4 of its spin of 2 on its own atoms. Two separate added O may lie lower, and so may the charge −4, as two oxide ions. The first starts lay within about 3.5 Å of the chosen O, and were followed wherever they relaxed to. No dispersion correction was added, which would lower a molecule's energy in the film. Its turning and rattling are treated as harmonic vibrations, which is crude in a wide void. A formation energy has the Fermi level at the same method's conduction edge, counts O from ½O₂ at rest, and has Kumagai and Oba's correction for a charge's images. A level (q/q′) is the Fermi level at which those charges' lowest forms tie. Unless they say otherwise, levels are counted from the same method's conduction edge in the perfect cell, with its atoms at rest, so a positive one is in the band. The valence edge is that cell's highest filled level, and a level under it means that the holes would rather be in the band. Two charges' forms may lie at different places, and what is calculated from both then includes the energy of that move. The edges are from a 2×2×2 mesh through Γ. Electrons that spread over more than a quarter of the atoms are the band's, and give no value. Atoms' charges and spins, lengths and harmonic wavenumbers are r²SCAN's, the last with all but the defect's own atoms held. A free energy adds the ideal gases, those atoms' modes and an O₂'s spin states, less the chosen O's three modes for each O of the film that those atoms include or replace, and no other change in the film's vibrations or edges. To see whether the glass itself had relaxed, each of r²SCAN's forms was undone and relaxed, which can miss a gain. A form one hop away wasn't, and may include one. It's the end of a hop that was recorded, and others may end lower. In, Ga and Zn count as bonded to O, F or N within 2.65, 2.35 and 2.5 Å, and to Cl within 0.35 more. Two anions are bonded within 2.1 Å, or 2.3 with Cl. A metal's count of O leaves out an added O₂. Its bond to O is broken or made if it passes that length by 0.15 Å on both sides. Coordinates are in Å from the middle of the defect's anions, or from the O that has most of a lone hole, as are a form's distances to the chosen site and to other forms. The film's change leaves out any atom that is added or taken out, with its bonds.", "film's_making": "The film is modelled by 8 cubic, periodic and stoichiometric cells of 180 atoms, with no surface and no hydrogen of their own. A learned potential cooled each from a melt, at 10 K/ps from 1,900 to 700 K, at no pressure. r²SCAN relaxed the cells to zero pressure, though a cube keeps a shear stress of about 1 GPa, and aged them: it put a vacancy (neutral, and +2) or a proton at each O, or a hydride beside each metal atom, relaxed, undid that and relaxed again, and kept any form that was over 0.04 eV lower with no O–O or metal–metal bond. A wider search can still find lower ones. A sputtered or ALD film isn't made so, and its structure may differ.", "known_errors": "At 30 sites of ten such defects in three compositions, r²SCAN's search was repeated with up to twice the starts and other random shakes. Of their 55 forms, 51 kept their energy within 0.05 eV. The other four differed by 0.3 to 0.5 eV (20 to 35% of r²SCAN's mean gap), two each way, so a search can miss a lower form. In cells four times as large, relaxed again in r²SCAN at the lower cutoff and with no new search, 55 formation energies moved by 0.13 eV, and 39 levels by 0.12 (root mean squares; both about 9% of that gap). Those of charged added O, of two holes and of two trapped electrons moved by up to 0.5. At the same structures, 16 r²SCAN levels differed in VASP by 0.04 eV, and 47 formation energies by 0.08 (root mean squares; 3 and 6% of that gap). From each method's conduction edge, 27 two-electron levels of added O, and of N, F or Cl in an O's place, lay on average 0.60 eV higher in r²SCAN than in the RPA with G₀W₀'s edge, and 0.42 higher in HSE06 (20 and 14% of G₀W₀'s gap). DD-PBE0's and HISS's differed from the RPA's by 2 and 4% of it (root mean squares).", "lab_check": "No energy or level of this defect in an amorphous film was compared with a measurement, so those and their trends with composition are unchecked. We found no sound measured energy of a peroxide of In, Ga or Zn. In crystals, the enthalpies of making Li₂O₂, SrO₂ and BaO₂ from their metals' oxides and O₂ were compared with measured ones, at 298 K and with r²SCAN's harmonic modes. HSE06's were too high by 0.29 eV for each added O (a root mean square; 49% of their size), which misses our bar of 0.2 eV, DD-PBE0's by 49%, HISS's by 41% and r²SCAN's by 27%. HSE06's changes between metals were off by 17% of the measured changes, within our bar of 50%. HSE06's gap of amorphous InGaZnO₄ is 21% under measured ones, and DD-PBE0's and HISS's are 8 to 9% over.", "cell": {"atoms": "In12 Ga60 O108", "side_Å": 12.98, "film's_density_g/cm³": 5.5}, "site": "cell 8, site 178, an O that was chosen beside its cell's widest void", "cell's_gap_eV": {"r²SCAN": 1.92, "HSE06": 3.04, "DD-PBE0": 4.22, "HISS": 4.04, "HSE06, relaxed": 3.08}, "calculated_static_permittivity_in_the_correction": 11.8, "charges": [{"charge": "0", "starting_structures": "28, of which 2 shared their charge with a band, or had another spin on the molecule", "it_is": "a triplet O₂ molecule", "bonds": ["O–O at 1.214 Å"], "its_anions": [{"atom": "O", "its_metals_(and_how_many_O_each_has)": "none", "Bader_charge_e": -0.1, "spin": 0.86}, {"atom": "O", "its_metals_(and_how_many_O_each_has)": "none", "Bader_charge_e": -0.05, "spin": 0.92}], "from_the_chosen_site_Å": 2.63, "film's_change": {"furthest_move": "O by 0.50 Å", "bonds_broken": "1 Ga–O", "bonds_made": "1 In–O"}, "atoms_within_3.5_Å_xyz": "O 0.22 -0.48 -0.30; O -0.22 0.48 0.30; O 1.15 0.20 2.40; Ga -1.43 -2.25 -0.24; O 0.27 1.98 -1.82; O 2.72 0.25 -0.40; O -2.68 -0.87 -0.21; O -0.89 -2.38 1.48; Ga 0.44 -1.54 2.55; Ga -1.05 2.75 -0.72; Ga -2.83 0.44 1.06; Ga 2.16 1.77 -1.38; Ga 2.70 0.71 1.42; O -0.99 -2.24 -2.04; O 2.05 2.43 0.46; O -2.33 2.18 0.54; O -2.10 -0.15 2.60; Ga -0.67 1.09 -3.24", "its_own_atoms'_wavenumbers_cm⁻¹": [1512, 245, 227, 197, 147, 116], "formation_energy_eV": {"r²SCAN": 0.74, "HSE06": 1.23, "DD-PBE0": 1.21, "HISS": 1.15, "HSE06, relaxed": 1.22}, "to_add_for_a_free_energy_eV": {"against": "0.2 bar of O₂", "100 °C": 0.66, "250 °C": 0.9}}, {"charge": "−1", "starting_structures": "14", "it_is": "a superoxide ion", "bonds": ["O–O at 1.318 Å"], "its_anions": [{"atom": "O", "its_metals_(and_how_many_O_each_has)": "Ga at 2.14 Å (4 O), Ga at 2.27 Å (4 O)", "Bader_charge_e": -0.43, "spin": 0.42}, {"atom": "O", "its_metals_(and_how_many_O_each_has)": "Ga at 2.13 Å (4 O)", "Bader_charge_e": -0.36, "spin": 0.48}], "from_the_chosen_site_Å": 2.95, "film's_change": {"furthest_move": "O by 0.42 Å", "bonds_broken": "1 Ga–O", "bonds_made": "2 In–O"}, "atoms_within_3.5_Å_xyz": "O -0.29 0.49 0.33; O 0.29 -0.49 -0.33; Ga -0.96 -2.22 -0.14; Ga -0.63 2.42 -0.52; O -2.44 -1.07 -0.04; Ga -2.37 0.30 1.20; O 0.69 1.89 -1.79; O 1.48 0.09 2.49; O -0.56 -2.51 1.61; O -2.08 2.13 0.75; O 3.08 0.08 -0.28; O -1.91 0.67 -2.38; O -0.66 -2.34 -2.00; Ga 0.77 -1.65 2.64; Ga 2.51 1.59 -1.26; Ga -0.28 0.94 -3.10; O -1.75 -0.27 2.80; O 2.46 2.28 0.57; Ga 3.05 0.56 1.53", "its_own_atoms'_wavenumbers_cm⁻¹": [1186, 476, 297, 256, 237, 199], "highest_filled_Kohn–Sham_level,_where_it's_over_the_valence_edge_and_lies_at_the_defect,_from_the_conduction_edge_eV": {"r²SCAN": -1.49, "HSE06": -2.71, "DD-PBE0": -3.93, "HISS": -3.8, "HSE06, relaxed": -2.6}, "formation_energy_eV": {"r²SCAN": -0.36, "HSE06": -0.16, "DD-PBE0": -0.68, "HISS": -0.67, "HSE06, relaxed": -0.2}, "of_which_the_images'_correction_in_r²SCAN_eV": 0.11, "to_add_for_a_free_energy_eV": {"against": "0.2 bar of O₂", "100 °C": 0.73}}, {"charge": "−2", "starting_structures": "40", "it_is": "a peroxide ion", "bonds": ["O–O at 1.476 Å"], "its_anions": [{"atom": "O", "its_metals_(and_how_many_O_each_has)": "Ga at 2.01 Å (4 O), Ga at 2.01 Å (4 O)", "Bader_charge_e": -0.69}, {"atom": "O", "its_metals_(and_how_many_O_each_has)": "Ga at 1.96 Å (4 O), Ga at 2.08 Å (4 O)", "Bader_charge_e": -0.74}], "from_the_chosen_site_Å": 3.11, "film's_change": {"furthest_move": "O by 0.93 Å", "move_over_0.5_Å": "1 O", "bonds_broken": "3 Ga–O", "bonds_made": "2 In–O and 2 Ga–O"}, "atoms_within_3.5_Å_xyz": "O 0.35 -0.65 0.04; O -0.35 0.65 -0.04; Ga -2.16 0.45 0.69; Ga 0.60 -0.99 2.00; Ga -0.91 -2.07 -0.61; O -1.38 -0.30 2.21; O -2.43 -0.97 -0.51; Ga -0.56 2.53 -0.90; O 1.66 0.54 2.17; O 0.75 2.04 -2.19; O -2.06 2.32 0.28; O -0.63 -1.81 -2.46; O 3.19 0.38 -0.70; O -0.79 -3.06 1.04; O 1.82 -2.40 1.56; Ga 3.14 0.90 1.10", "its_own_atoms'_wavenumbers_cm⁻¹": [857, 540, 480, 364, 326, 242], "highest_filled_Kohn–Sham_level,_where_it's_over_the_valence_edge_and_lies_at_the_defect,_from_the_conduction_edge_eV": {"r²SCAN": -1.32, "HSE06": -2.45, "DD-PBE0": -3.65, "HISS": -3.46, "HSE06, relaxed": -2.39}, "formation_energy_eV": {"r²SCAN": -0.87, "HSE06": -0.83, "DD-PBE0": -1.84, "HISS": -1.72, "HSE06, relaxed": -0.95}, "of_which_the_images'_correction_in_r²SCAN_eV": 0.51, "to_add_for_a_free_energy_eV": {"against": "0.2 bar of O₂", "100 °C": 0.78}}], "between_the_charges'_forms_in_r²SCAN_Å": {"0 and −1": 0.4, "0 and −2": 0.5, "−1 and −2": 0.5}, "levels_from_the_conduction_edge_eV": {"(0/−2)": {"r²SCAN": -0.8, "HSE06": -1.03, "DD-PBE0": -1.53, "HISS": -1.44, "HSE06, relaxed": -1.08}, "(0/−1)": {"r²SCAN": -1.1, "HSE06": -1.39, "DD-PBE0": -1.89, "HISS": -1.83, "HSE06, relaxed": -1.42}, "(−1/−2)": {"r²SCAN": -0.51, "HSE06": -0.67, "DD-PBE0": -1.16, "HISS": -1.05, "HSE06, relaxed": -0.75}}, "correlation_energy_U,_the_second_electron's_level_less_the_first's_eV": {"r²SCAN": 0.6, "HSE06": 0.72, "DD-PBE0": 0.72, "HISS": 0.77, "HSE06, relaxed": 0.67}, "stablest_of_these_charges_at_the_conduction_edge,_before_any_hop": {"r²SCAN": "−2", "HSE06": "−2", "DD-PBE0": "−2", "HISS": "−2", "HSE06, relaxed": "−2"}, "those_methods_agree_on_it": true, "note_on_the_runs": "A run of rough relaxations has up to four, with the time of all and the steps of the longest.", "run_times": ["rough r²SCAN relaxations of a search, in our DFT code, 8 runs (180 to 182 atoms): 34 to 1,431 s each on 8 vCPUs (AMD EPYC, Intel Xeon).", "rough r²SCAN relaxations of a search, in our DFT code, 28 runs (180 to 182 atoms): 124 to 1,777 s each on 4 vCPUs (AMD EPYC, Intel Xeon).", "relaxations with a learned potential, and not DFT, 2 runs (182 atoms): 8 s each on one shared H100.", "r²SCAN relaxation and single point, in our DFT code (182 atoms): 747 s on 16 vCPUs (Intel Xeon).", "single points in HSE06, DD-PBE0, HISS, with the search for lower states, in our DFT code (182 atoms): 19,012 s on 32 vCPUs (Intel Xeon).", "HSE06 relaxation and single point, in our DFT code (182 atoms): 2,150 s on 32 vCPUs (Intel Xeon).", "r²SCAN force constants by finite differences, in our DFT code, 4 runs (180 to 182 atoms): 386 to 1,101 s each on 8 vCPUs (AMD EPYC, Intel Xeon).", "r²SCAN relaxation and single point, in our DFT code, 5 runs (180 to 182 atoms): 250 to 775 s each on 8 vCPUs (AMD EPYC, Intel Xeon).", "single points in HSE06, DD-PBE0, HISS, with the search for lower states, in our DFT code, 3 runs (180 to 182 atoms): 38 to 117 s each on one H100.", "HSE06 relaxation and single point, in our DFT code, 3 runs (180 to 182 atoms): 22 to 54 s each on one H100.", "the molecule O₂ in each method, in our DFT code (2 atoms): 52 s on one H200.", "single points in r²SCAN, HSE06, DD-PBE0, HISS, with the search for lower states, in our DFT code (180 atoms): 133 s on one H100.", "single points in HSE06, with the search for lower states, in our DFT code (180 atoms): 40 s on one H100."]}